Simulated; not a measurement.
{"formula": "Cs2TlMoBr6", "space_group": "Fm-3m", "property": "magnetic ground state among collinear orders", "method": {"name": "r²SCAN+U+rVV10 (U = 2.7 eV on Mo)", "program": "dft", "known_error": "On oxides and halides with a U in our tests, it told rightly whether a magnet has a net moment or is an antiferromagnet in 158 of 184, missed measured ordered moments by 0.3 μB on average, and gave an order to 10 of 11 that really have none. Its competing phases and elements may have used any of our builds. Put on one zero, their energies agreed within 0.13 meV per atom in nine of ten, but about one magnetic run in fifty ended in another state."}, "notes": ["The moments are spins alone, and a site's is that within a sphere whose radius is about 0.4 of its atom's shortest bond. That holds only a third to three quarters of a 4d or 5d ion's spin.", "The values with spin–orbit coupling rest on a further run, with no atom moved and the spins started along c. All the others leave it out."], "caution": "Some of these results are doubtful; see the notes after them.", "structure": {"cell": {"a": 11.384}, "sites": [["Cs", "8c", 0.25, 0.25, 0.25], ["Tl", "4a", 0, 0, 0], ["Mo", "4b", 0.5, 0.5, 0.5], ["Br", "24e", 0.2705, 0, 0]], "relaxed_in": "r²SCAN+U+rVV10 (U = 2.7 eV on Mo)", "starting_structure": "a calculated one from the Open Quantum Materials Database"}, "values": {"magnetic_order": "antiferromagnetic", "kind_of_order_is_decided_in_this_method": true, "net_moment_μB_per_formula_unit": 0.0, "site_moments_μB": {"Mo": [2.32, -2.32]}, "with_spin_orbit": {"sizes_of_spin_moments_μB": {"Mo": 2.32}}, "without_it_on_the_same_k_points": {"sizes_of_spin_moments_μB": {"Mo": 2.32}}, "list_of_orders": [{"order": "the ground state's order (spins opposed in half of the Mo–Mo pairs at 8.05 Å)", "energy_meV_per_magnetic_atom": -4.8}, {"order": "spins opposed in 2/3 of the Mo–Mo pairs at 8.05 Å", "energy_meV_per_magnetic_atom": -1.5}, {"order": "parallel spins", "energy_meV_per_magnetic_atom": 0}, {"order": "no moments", "energy_meV_per_magnetic_atom": 3496}]}, "ground_state": {"method": "r²SCAN+U+rVV10", "program": "dft", "energy_above_hull_meV_per_atom": 27}, "notes_on_the_results": {"notes": ["By their coarse meshes of k-points, the list's energies can be several meV off.", "Spins are opposed in half of the Mo–Mo pairs at 8.05 Å and in all at 11.38 Å. The spins form alternating (111) layers, 6.6 Å apart. With its spins parallel, the net moment is 3.00 μB per formula unit, which counts the spin outside the spheres too.", "This is the lowest state found from four collinear starts. The list's distances and energies, per Mo, are from rougher runs with fewer k-points, on the structure relaxed from parallel spins. With the full k-points, and relaxed only where that promised a gain, this state lies 4.0 meV per Mo below parallel spins. Relaxing this order promised next to no gain, so its structure is the one to which the parallel start relaxed. In the list, the state at +3496 is a metal.", "The gap in r²SCAN+U+rVV10 may be too narrow, but a U on Mo or W can also open a gap in a crystal that is really a metal."]}}